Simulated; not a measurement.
{"formula": "Ba2ZrGeO6", "space_group": "Fm-3m", "property": "spin–orbit splittings at the band edges", "method": {"name": "r²SCAN with spin–orbit coupling", "program": "dft", "known_error": "In our tests on 11 semiconductors with no atom heavier than tellurium, r²SCAN's split-off energies were typically 5% under the measured ones (in Carrier and Wei, arXiv:cond-mat/0403409), while its gaps are usually too narrow, and its spin splittings have had only one test against measurement (Sakano et al., arXiv:1205.3005)."}, "notes": ["The bands, and so the gap, were made self-consistent with spin–orbit coupling, with no atom moved.", "The crystal has an inversion, which with time reversal keeps every level twofold, so no band's spins are split.", "The remaining notes are on the crystal's structure and ground state.", "The gap in r²SCAN is typically 20 to 30% too narrow, by our tests."], "structure": {"cell": {"a": 8.088}, "sites": [["Ba", "8c", 0.25, 0.25, 0.25], ["Zr", "4a", 0, 0, 0], ["Ge", "4b", 0.5, 0.5, 0.5], ["O", "24e", 0.2607, 0, 0]], "relaxed_in": "r²SCAN", "starting_structure": "a calculated one from the Alexandria database"}, "values": {"r²SCAN_gap_without_the_coupling_eV": 4.49, "r²SCAN_gap_with_the_coupling_eV": 4.48, "valence_top_at": "Γ", "conduction_bottom_at": "X", "valence_split_off_energy_eV": 0.018, "valence_spin_splitting_meV": 0, "valence_spin_splitting_coefficient_α_eV_Å": 0, "conduction_spin_splitting_meV": 0, "conduction_spin_splitting_coefficient_α_eV_Å": 0}, "ground_state": {"method": "r²SCAN", "program": "dft", "energy_above_hull_meV_per_atom": 32, "magnetic_order": "none"}, "notes_on_the_results": {"notes": ["Without the coupling, the valence edge at Γ is a threefold level. With it, the edge there is fourfold, counting spins, and a twofold level lies 18 meV lower, which is the split-off energy.", "Without the coupling, the conduction edge isn't a threefold level that lies clear of the other bands, so it gets no split-off energy."]}, "run_times": {"this_property": ["r²SCAN+SOC single point with band energies (10 atoms, 4×4×4 k-mesh, with a search for the band edges over many further k-points): 7 s on 16 vCPUs (AMD EPYC)."]}}